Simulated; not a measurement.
{"formula": "Sr3WO6", "space_group": "R-3", "property": "band gap", "method": {"name": "HSE06, without phonons or spin–orbit coupling, but for the values that name the coupling", "program": "dft"}, "notes": ["The change that spin–orbit coupling makes to the gap is from HSE06 made self-consistent with it.", "Coordinates of k are in the reciprocal axes of the conventional cell."], "values": {"band_gap_eV": 4.75, "gap_type": "direct", "valence_top_at": "zone-boundary point k = (0.5, 0.5, 0)", "conduction_bottom_at": "zone-boundary point k = (0.5, 0.5, 0)", "least_direct_gap_eV": 4.75, "band_gap_with_spin_orbit_eV": 4.7, "least_direct_gap_with_spin_orbit_eV": 4.7}, "structure": {"cell": {"a": 9.828, "c": 11.479}, "sites": [["Sr", "18f", 0.0403, 0.2696, 0.2061], ["W", "3a", 0, 0, 0], ["W", "3b", 0, 0, 0.5], ["O", "18f", 0.0256, 0.1707, 0.9013], ["O", "18f", 0.0259, 0.1764, 0.4071]], "relaxed_in": "r²SCAN", "starting_structure": "a calculated one from the Alexandria database"}, "ground_state": {"method": "r²SCAN", "program": "dft", "energy_above_hull_meV_per_atom": 22, "band_gap_eV": 3.69, "band_gap_with_spin_orbit_eV": 3.63, "magnetic_order": "none"}, "notes_on_the_results": {"notes": ["The remaining notes are on the crystal's structure and ground state.", "The crystal lies 22 meV per atom above another structure of this formula, one from the Materials Project in space group P1."], "on_the_method": {"known_error": "In our tests on 35 oxides of early transition metals to which it gave over 4 eV, HSE06's gap was always wider than the measured one, mostly an edge of absorption, by 1.0 eV on average."}}, "run_times": {"this_property": ["HSE06 single point with band energies, 2 runs (20 atoms, 3×3×3 k-mesh): 19 s (bands at 2 k-points) and 36 s (bands at 3 k-points) on 16 vCPUs (AMD EPYC).", "HSE06+SOC single point with band energies (20 atoms, 3×3×3 k-mesh, bands at 2 k-points): 2.2 min on 32 vCPUs (AMD EPYC).", "Together these used 85 vCPU-minutes."]}}